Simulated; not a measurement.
{"formula": "CsRbBeI4", "space_group": "P2_1/m", "property": "relaxed structure and formation energy", "method": {"name": "r²SCAN+rVV10", "program": "our DFT code"}, "notes": ["A learned potential took the relaxation's first steps, and DFT finished it. No distortion of lower symmetry was looked for, except any that an order of spins or orbitals brings, so the crystal may be unstable against one.", "The values with spin–orbit coupling rest on a further run, with no atom moved. All the others leave it out. In our tests on six compounds, our DFT code and VASP differed by 0.01 eV per atom on average in the coupling's effect on the formation energy.", "The hull is built from a list of measured and predicted phases of these elements, in the same method. Most of those were relaxed by a learned potential and then loosely by DFT, which in a few left the potential's cell as it was.", "A label such as I1 counts that element's sites, in the structure's order.", "The formation energy is relative to bcc Cs, bcc Rb, hcp Be and solid I₂.", "Our list of phases has no other structure of this formula, so none was compared.", "The gap of a halide in r²SCAN+rVV10 is typically 25 to 35% too narrow, by our tests.", "With spin–orbit coupling a gap in r²SCAN+rVV10 is usually too narrow, so it needn't be nearer the real one than the gap without."], "structure": {"cell": {"a": 7.293, "b": 7.912, "c": 10.675, "beta": 110.71}, "sites": [["Cs", "2e", 0.1567, 0.25, 0.3972], ["Rb", "2e", 0.3046, 0.25, 0.9696], ["Be", "2e", 0.6651, 0.25, 0.7779], ["I", "2e", 0.8379, 0.25, 0.0223], ["I", "2e", 0.8934, 0.25, 0.66], ["I", "4f", 0.4615, 0.0008, 0.7196]], "relaxed_in": "r²SCAN+rVV10", "before_relaxation": {"source": "a calculated one from the Alexandria database", "space_group": "P2_1/m", "cell": {"a": 7.734, "b": 8.031, "c": 10.959, "beta": 109.46}, "sites": [["Cs", "2e", 0.1783, 0.25, 0.4052], ["Rb", "2e", 0.2968, 0.25, 0.9661], ["Be", "2e", 0.6823, 0.25, 0.7864], ["I", "2e", 0.8365, 0.25, 0.0205], ["I", "2e", 0.898, 0.25, 0.6673], ["I", "4f", 0.4823, 0.0072, 0.7271]]}}, "values": {"formation_energy_eV_per_atom": -1.33, "energy_above_hull_meV_per_atom": 0, "cohesive_energy_eV_per_atom": 2.95, "band_gap_eV": 4.61, "gap_is_direct": true, "least_direct_gap_eV": 4.61, "density_g_per_cm3": 4.24, "volume_Å3_per_atom": 41.15, "magnetic_order": "none", "formation_energy_with_spin_orbit_eV_per_atom": -1.314, "band_gap_with_spin_orbit_eV": 4.38, "least_direct_gap_with_spin_orbit_eV": 4.38, "dimensions_of_bonding": 3, "is_polar": false, "nearest_neighbours_Å": {"Be–I": 2.41, "Rb–I": 3.59, "Cs–I": 3.85}, "neighbours": {"Cs": "10 I (8 at 3.85 to 4.00 and 2 at 4.67 Å) and 1 Be at 4.43 Å [1 more I at 5.11 Å]", "Rb": "9 I at 3.59 to 4.10 Å and 1 Be at 3.86 Å", "Be": "4 I (2 at 2.41, 1 at 2.42 and 1 at 2.46 Å) [BeI₄ tetrahedron]", "I1": "1 Be at 2.46 Å, 4 Rb (1 at 3.64, 1 at 3.73 and 2 at 4.10 Å) and 1 Cs at 3.85 Å", "I2": "1 Be at 2.42 Å, 1 Rb at 3.59 Å and 3 Cs (1 at 3.92 and 2 at 4.00 Å)", "I3": "1 Be at 2.41 Å, 2 Rb at 3.72 and 3.80 Å and 3 Cs (1 at 3.91, 1 at 3.96 and 1 at 4.67 Å)"}, "lowest_mixture_of_other_formulas": [{"formula": "Cs2BeI4", "space_group": "Pnma", "share_of_atoms": 0.5, "formation_energy_eV_per_atom": -1.355, "structure_is_by_analogy": true}, {"formula": "Rb2BeI4", "space_group": "P2_1/m", "share_of_atoms": 0.5, "formation_energy_eV_per_atom": -1.295, "structure_is_by_analogy": true}], "energy_above_that_mixture_meV_per_atom": -5}, "notes_on_the_results": {"notes": ["No moments survive from a start with parallel spins.", "The band gap is direct, at Γ."], "on_the_method": {"known_error": "On compounds with a large volume per atom in our tests, it missed measured formation enthalpies by 0.06 eV per atom and volumes by 1.7% on average. Its competing phases and elements may have used any of our builds. Put on one zero, their energies agreed within 0.13 meV per atom in nine of ten, but about one magnetic run in fifty ended in another state."}}, "run_times": {"relaxation_and_ground_state": ["The learned potential PET-MAD, first guess at the structure, which DFT may not use (14 atoms): 11 s on 4 vCPUs (AMD EPYC).", "Our DFT code, r²SCAN+rVV10 single point (14 atoms, 20 k-points, spin-polarised): 10 s on 16 vCPUs (AMD EPYC).", "Our DFT code, r²SCAN+rVV10 single point (14 atoms, 12 k-points): 11 s on 4 vCPUs (AMD EPYC).", "Our DFT code, r²SCAN+rVV10 relaxation, 2 runs (14 atoms): 12 s (72 k-points, 2 steps) and 17 s (20 k-points, 7 steps) on 16 vCPUs (AMD EPYC).", "Our DFT code, r²SCAN+rVV10 single point with band energies, 2 runs (14 atoms, 24 k-points): 10 s (bands at 20 k-points) and 12 s (bands at 51 k-points) on 16 vCPUs (AMD EPYC).", "Our DFT code, r²SCAN+rVV10+SOC single point with band energies, 2 runs (14 atoms, 12 k-points): 15 s (with a search for the band edges over many further k-points) and 18 s (bands at 12 k-points) on 16 vCPUs (AMD EPYC).", "Together these used 27 vCPU-minutes."]}}